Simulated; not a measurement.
{"formula": "In2HfF6", "space_group": "P-3m1", "property": "large polarons", "method": {"name": "r²SCAN+rVV10, by Fröhlich's model and Feynman's solution of it, from the band masses, the Born charges and the vibrations at Γ, with the response to a field in r²SCAN", "program": "dft", "known_error": "In our tests on six simple semiconductors and halides, the electrons' coupling lay within 20% of the value that follows from measurements in five (listed by Devreese, arXiv:cond-mat/0004497) and was half of it in CuCl (whose measured phonon we took from memory), and holes, edges of d or f bands and compounds of Pb, Bi or Po weren't tested."}, "notes": ["Spin–orbit coupling is left out. Where an edge is made of the levels of In or Hf, other than s levels, it can change that carrier's mass severalfold, and the other values change with the mass.", "Masses are in electron masses, at the polar phonons' energy from each band edge, and α is the Fröhlich coupling. The model leaves out short-range forces, which can trap a carrier whatever its α.", "Here k is in the reciprocal vectors of the cell that is given.", "The remaining notes are on the crystal's structure and ground state.", "The gap of a halide in r²SCAN+rVV10 is typically 25 to 35% too narrow, by our tests."], "caution": "The crystal's structure or ground state is in some doubt; see the notes after the results.", "values": {"electron_frohlich_coupling": 4.26, "electron_polaron_binding_meV": 147, "electron_polaron_mass_m_e": 1.6, "hole_frohlich_coupling": 10.9, "hole_polaron_binding_meV": null, "hole_polaron_mass_m_e": null, "mean_longitudinal_polar_phonon_meV": 32}, "structure": {"cell": {"a": 6.083, "c": 4.861}, "sites": [["In", "2d", "1/3", "2/3", 0.5746], ["Hf", "1a", 0, 0, 0], ["F", "6i", 0.1567, 0.8433, 0.234]], "relaxed_in": "r²SCAN+rVV10", "starting_structure": "a calculated one from the Alexandria database"}, "ground_state": {"method": "r²SCAN+rVV10", "program": "dft", "energy_above_hull_meV_per_atom": 69, "magnetic_order": "none"}, "notes_on_the_results": {"notes": ["ε∞ is 3.34 and ε₀ is 29.4, and 1/ε∞ − 1/ε₀, as a mean over directions, is 0.263. The longitudinal polar modes that screen most lie between 15 and 67 meV. One mean stands for them only roughly.", "Electrons, at K: the conductivity mass is 0.55, and α uses ⟨√m⟩² = 0.56. Summed over the polar modes, α is 4.26, and with a mean phonon of 32 meV the length √(ħ/2mω) is 14.5 Å. The polaron is bound by 147 meV, and its mass is 1.6.", "Holes, at Γ: the conductivity mass is 3.6, and α uses ⟨√m⟩² = 3.7. Summed over the polar modes, α is 10.92, and with a mean phonon of 32 meV the length √(ħ/2mω) is 5.7 Å. The polaron is bound by 503 meV, and its mass is 750. The polaron's binding and mass count as no value, since so strongly coupled a carrier may well trap itself and hop, which a large polaron's model doesn't describe. Another valley at a point near k = (0, 0.27, 0.44), 0.05 eV further from the gap, is left out.", "The remaining notes are on the crystal's structure and ground state.", "Started from a learned potential's guess instead, DFT relaxes the crystal into another form, with space group P-3m1 and 20.07 Å³ per atom, which is 3 meV per atom lower.", "Another structure of this formula, one from Alexandria in space group C2/m, lies 6 meV per atom below the crystal."]}, "run_times": {"this_property": ["r²SCAN+rVV10 finite-difference Γ-point phonons with their ground state (9 atoms, 80 k-points): 12 s on 16 vCPUs (AMD EPYC).", "r²SCAN DFPT permittivity and Born charges with their ground state (9 atoms, 80 k-points, further k-points of its own for the field's response): 11 s on 4 vCPUs (AMD EPYC).", "r²SCAN+rVV10 single point with band energies, 6 runs (9 atoms, 80 k-points): from 2 s (bands at 1 k-point) to 5 s (bands at 56 k-points) on 4 vCPUs (AMD EPYC), summing to 21 s.", "Together these used 5.3 vCPU-minutes."]}}